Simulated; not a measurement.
{"formula": "CuSnSbO6", "space_group": "P4_2nm", "property": "effective masses", "method": {"name": "r²SCAN without spin–orbit coupling or phonons, as the bare bands' conductivity masses, averaged over each edge's carriers at 300 K", "program": "The DFT code and BoltzTraP2 26.3.1", "known_error": "We have no test on magnets or on bands as narrow as its electrons', whose masses depend strongly on the functional, and whose real carriers often hop as small polarons."}, "notes": ["A carrier's mass is the harmonic mean over directions.", "The distance to the next band is the least at one k-point, among the states within 0.1 eV of the edge.", "The masses are averaged over magnetic domains.", "The moments are held in their order, which a real crystal may have lost at 300 K. Another order, even of nearly the same energy, can halve or double a heavy mass.", "The remaining notes are on the crystal's structure and ground state.", "r²SCAN can choose the wrong magnetic order, or give one to a crystal that really has none."], "caution": "Some of these results are doubtful; see the notes after them.", "structure": {"cell": {"a": 4.648, "c": 9.3}, "sites": [["Cu", "2a", 0, 0, 0], ["Sn", "2a", 0, 0, 0.3324], ["Sb", "2a", 0, 0, 0.6663], ["O", "4c", 0.1881, 0.1881, 0.8325], ["O", "4c", 0.1974, 0.1974, 0.5044], ["O", "4c", 0.1969, 0.1969, 0.1627]], "relaxed_in": "r²SCAN", "starting_structure": "a calculated one from the Alexandria database"}, "values": {"electron_mass_mₑ": 5.9, "electron_masses_by_direction_mₑ": {"in the ab plane": 5.1, "along c": 8.9}, "electron_density_of_states_mass_mₑ": 11, "effective_density_of_conduction_states_at_300_K_per_cm3": 9.2e+20, "distance_to_the_next_conduction_band_of_its_spin_eV": 0.0, "hole_mass_mₑ": 1.7, "hole_masses_by_direction_mₑ": {"in the ab plane": 1.6, "along c": 1.9}, "hole_density_of_states_mass_mₑ": 1.6, "effective_density_of_valence_states_at_300_K_per_cm3": 5e+19, "distance_to_the_next_valence_band_of_its_spin_eV": 0.28}, "ground_state": {"method": "r²SCAN", "program": "dft", "energy_above_hull_meV_per_atom": 28, "magnetic_order": "antiferromagnetic"}, "notes_on_the_results": {"notes": ["The gap of these bands, 0.96 eV, is well under HSE06's, 2.26, but HSE06 can overstate the gaps of such compounds, so either may be the nearer.", "The magnetic cell is twice as large as the crystal's primitive cell. That folds the bands, so the next band can be the same one, brought from another wavevector.", "The remaining notes are on the crystal's structure and ground state.", "Without a U, the gap in r²SCAN of a compound with moments on an open d shell can be several times too narrow."]}, "run_times": {"this_property": ["r²SCAN single point with band energies, 9 runs (36 atoms, 90 k-points, spin-polarised): from 43 s (bands at 1 k-point) to 14 min (bands at 284 k-points) on 16 vCPUs, summing to 49 min.", "BoltzTraP2, band interpolation and Boltzmann transport (36 atoms, 20 bands, 599 irreducible k-points): 31 s on 4 vCPUs (AMD EPYC).", "Together these used 13 vCPU-hours."]}}